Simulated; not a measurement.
{"formula": "La3Ni2Ag4", "space_group": "C2/m", "property": "relaxed structure and formation energy", "method": {"name": "r²SCAN", "program": "dft", "known_error": "On alloys and other crystals with few anions or none in our tests, it missed measured formation enthalpies by 0.05 eV per atom and volumes by 1.5% on average. Its competing phases and elements may have used any of our builds. Put on one zero, their energies agreed within 0.13 meV per atom in nine of ten, but about one magnetic run in fifty ended in another state."}, "notes": ["A learned potential took the relaxation's first steps, and DFT finished it. No distortion of lower symmetry was looked for, except any that an order of spins or orbitals brings, so the crystal may be unstable against one.", "The hull is built from a list of measured and predicted phases of these elements, in the same method. Most of those were relaxed by a learned potential and then loosely by DFT, which in a few left the potential's cell as it was.", "In our tests the cohesive energies of 22 transition metals missed by 0.4 eV per atom on average, and a compound carries its elements' errors in proportion.", "The states at the Fermi level are averaged over about 0.1 eV.", "A label such as La1 counts that element's sites, in the structure's order.", "The formation energy is relative to double hcp La, ferromagnetic fcc Ni and fcc Ag.", "Our list of phases has no other structure of this formula, so none was compared."], "values": {"formation_energy_eV_per_atom": -0.225, "energy_above_hull_meV_per_atom": 70, "cohesive_energy_eV_per_atom": 3.84, "band_gap_eV": 0.0, "states_at_fermi_level_per_eV_per_atom": 0.64, "unenhanced_sommerfeld_coefficient_mJ_per_K2_per_mol_of_atoms": 1.52, "density_g_per_cm3": 7.82, "volume_Å3_per_atom": 22.78, "magnetic_order": "none", "dimensions_of_bonding": 3, "is_polar": false, "nearest_neighbours_Å": {"Ni–Ag": 2.64, "La–Ni": 2.99}, "neighbours": {"La1": "4 Ni at 3.09 Å, 8 Ag (2 at 3.18, 4 at 3.25 and 2 at 3.49 Å) and 2 La at 3.74 Å", "La2": "3 Ni (2 at 2.99 and 1 at 3.10 Å), 7 Ag at 3.18 to 3.35 Å and 4 La (1 at 3.74, 2 at 3.98 and 1 at 3.99 Å) [1 more Ag at 3.92 Å]", "Ni": "3 Ag (1 at 2.64 and 2 at 2.65 Å) and 5 La (2 at 2.99, 2 at 3.09 and 1 at 3.10 Å)", "Ag1": "2 Ni at 2.65 Å, 2 Ag at 2.89 and 3.20 Å and 6 La at 3.18 to 3.35 Å", "Ag2": "1 Ni at 2.64 Å, 3 Ag (2 at 2.73 and 1 at 3.20 Å) and 5 La (2 at 3.18, 2 at 3.25 and 1 at 3.49 Å)"}, "lowest_mixture_of_other_formulas": [{"formula": "LaAg2", "space_group": "Imma", "share_of_atoms": 0.633, "formation_energy_eV_per_atom": -0.3, "structure_is_from": "the Materials Project"}, {"formula": "La7Ni16", "space_group": "I-42m", "share_of_atoms": 0.256, "formation_energy_eV_per_atom": -0.278, "structure_is_from": "the Materials Project"}, {"formula": "La2Ni2Ag", "space_group": "Cmmm", "share_of_atoms": 0.111, "formation_energy_eV_per_atom": -0.296, "structure_is_from": "Alexandria"}], "energy_above_that_mixture_meV_per_atom": 70}, "structure": {"cell": {"a": 11.583, "b": 4.248, "c": 9.214, "beta": 115.23}, "sites": [["La", "2a", 0, 0, 0], ["La", "4i", 0.3119, 0, 0.365], ["Ni", "4i", 0.3887, 0, 0.7314], ["Ag", "4i", 0.0192, 0, 0.3547], ["Ag", "4i", 0.2679, 0, 0.9184]], "relaxed_in": "r²SCAN", "before_relaxation": {"source": "a calculated one from the Alexandria database", "space_group": "C2/m", "cell": {"a": 11.673, "b": 4.277, "c": 9.328, "beta": 116.11}, "sites": [["La", "2a", 0, 0, 0], ["La", "4i", 0.3117, 0, 0.3697], ["Ni", "4i", 0.3884, 0, 0.7319], ["Ag", "4i", 0.0157, 0, 0.3521], ["Ag", "4i", 0.2655, 0, 0.9152]]}}, "notes_on_the_results": {"notes": ["No lower state came from starting with parallel or opposed spins."]}, "run_times": {"relaxation_and_ground_state": ["The learned potential PET-OMat, first guess at the structure, which DFT may not use (9 atoms): 15 s on 4 vCPUs (AMD EPYC).", "r²SCAN single point, 3 runs (9 atoms): from 19 s (192 k-points, light settings) to 34 s (48 k-points, spin-polarised) on 4 vCPUs (Intel Xeon), summing to 75 s.", "r²SCAN single point, 9 runs: from 7 s (9 atoms, 180 k-points, spin-polarised, light settings) to 27 s (18 atoms, 90 k-points, spin-polarised, light settings) on 16 vCPUs, summing to 2.6 min.", "r²SCAN relaxation (9 atoms, 240 k-points, 5 steps): 10 s on 16 vCPUs (AMD EPYC).", "r²SCAN single point with band energies (9 atoms, 240 k-points, bands at 315 k-points): 14 s on 16 vCPUs (AMD EPYC).", "Together these used 55 vCPU-minutes."]}}